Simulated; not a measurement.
{"formula": "AuIrTe4", "space_group": "P2/m", "property": "electric field gradients and quadrupole couplings", "method": {"name": "r²SCAN+rVV10", "program": "dft", "known_error": "These runs use's own PAW data, which differ from the ground state's."}, "notes": ["The gradients are for atoms at rest. Vzz is the tensor's principal value of largest size. A coupling is the size of eQVzz/h, for the isotope's tabulated quadrupole moment Q (Stone, IAEA, INDC(NDS)-0833, 2021). A site's number counts its element's sites in the structure's order.", "Spin–orbit coupling is left out, which can move the gradients at and beside Au, Ir and Te. In our tests it moved some heavy elements' by next to nothing, and Bi's in Bi₂Se₃ by over half."], "caution": "Some of these results are doubtful; see the notes after them.", "values": {"sites": {"Au": {"Vzz_1e21_V_per_m2": 26.5, "asymmetry": 0.26, "Vzz_axis": "at 86° to its shortest bond (to Te)", "isotope": "197Au", "quadrupole_coupling_size_MHz": 350, "highest_NQR_line_MHz": 177}, "Ir": {"Vzz_1e21_V_per_m2": 7.77, "asymmetry": 0.3, "isotope": "191Ir", "quadrupole_coupling_size_MHz": 153, "highest_NQR_line_MHz": 77.8}, "Te1": {"Vzz_1e21_V_per_m2": 39.0, "asymmetry": 0.42}, "Te2": {"Vzz_1e21_V_per_m2": -21.5, "asymmetry": 0.44}}}, "structure": {"cell": {"a": 5.297, "b": 4.031, "c": 7.455, "beta": 90.96}, "sites": [["Au", "1a", 0, 0, 0], ["Ir", "1f", 0, 0.5, 0.5], ["Te", "2m", 0.2834, 0, 0.3812], ["Te", "2n", 0.2254, 0.5, 0.821]], "relaxed_in": "r²SCAN+rVV10", "starting_structure": "a calculated one from the Alexandria database"}, "ground_state": {"method": "r²SCAN+rVV10", "program": "dft", "energy_above_hull_meV_per_atom": 0, "magnetic_order": "none"}, "notes_on_the_results": {"notes": ["By Löwdin's projections in the DFT code, Au's d orbitals hold 9.58 electrons, and dxy + dx²−y² − (dxz + dyz)/2 − dz² is −0.23, with z along the axis of Vzz. These counts move charge from anions to cations, so they compare only between sites with like neighbours, and to about 0.03 electron. A positive imbalance makes Vzz more positive, but uneven p orbitals, which aren't counted, often outweigh it.", "The gradient at Au is less sure than the known error says. Those of linear gold(I) were 11 to 38% too small, and those of square-planar gold(III) up to 1.9 mm/s off, most of all where the measured one is near zero.", "The gradient at Ir is less sure than the known error says.", "At Ir, Te1 and Te2, a coarser mesh of k-points may change the gradient by up to a quarter, or by 0.04 × 10²¹ V/m² where it is small.", "The remaining notes are on the crystal's structure and ground state.", "Spin–orbit coupling takes the ground state's density of states at the Fermi level from 0.14 to 0.17 per eV per atom."]}, "run_times": {"this_property": ["r²SCAN+rVV10 single point with electric field gradients (6 atoms, 2,464 k-points): 68 s on 16 vCPUs (Intel Xeon).", "r²SCAN+rVV10 single point with electric field gradients on a coarser k-mesh as a check (6 atoms, 1,120 k-points): 86 s on 4 vCPUs (Intel Xeon).", "r²SCAN+rVV10 single point (6 atoms, 540 k-points): 15 s on 16 vCPUs (AMD EPYC).", "Together these used 28 vCPU-minutes."]}}